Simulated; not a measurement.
{"formula": "HfFeIrSn", "space_group": "F-43m", "property": "plasma frequency and Fermi velocity", "method": {"name": "r²SCAN", "program": "The DFT code and BoltzTraP2 26.3.1", "known_error": "In our tests on 28 metals, its plasma frequencies missed the measured ones by 13% in the median and were mostly too high, most of all in the magnets Fe and FeSn, at 1.7 and 2.6 times the measured."}, "notes": ["BoltzTraP2 interpolated the bands from 160 irreducible k-points. The sums over the Fermi surface are at 300 K, without spin–orbit coupling, averaged over magnetic domains. The plasma frequency is Drude's, unscreened. All electrons are taken to have one mean free path λ, which isn't calculated. Correlations that make electrons heavier are left out.", "These are the figures of the magnetic order that is given, and can change much with that order.", "The remaining notes are on the crystal's structure and ground state.", "r²SCAN puts the magnetic metals Cr, Fe and Co too low in energy beside many of their compounds, so one that has been made can seem unstable, most of all where that element is among its competing phases.", "r²SCAN can give a metal moments that are too large, or that the real one lacks, and can choose the wrong order."], "caution": "The crystal's structure or ground state is in some doubt; see the notes after the results.", "structure": {"cell": {"a": 6.401}, "sites": [["Hf", "4a", 0, 0, 0], ["Fe", "4c", 0.25, 0.25, 0.25], ["Ir", "4d", 0.75, 0.75, 0.75], ["Sn", "4b", 0.5, 0.5, 0.5]], "relaxed_in": "r²SCAN", "starting_structure": "a calculated one from the Open Quantum Materials Database"}, "values": {"plasma_frequency_eV": 3.02, "rms_fermi_velocity_1e5_m_per_s": 4.12, "resistivity_times_mean_free_path_1e-16_ohm_m2": 22.8}, "ground_state": {"method": "r²SCAN", "program": "dft", "energy_above_hull_meV_per_atom": 135, "magnetic_order": "antiferromagnetic"}, "notes_on_the_results": {"notes": ["On their own k-mesh, these sums have 0.34 states per eV and atom at the Fermi level.", "The remaining notes are on the crystal's structure and ground state.", "In its magnetic order, a distortion strains the crystal by up to 0.5%, which is averaged out in the structure that is given."]}, "run_times": {"this_property": ["r²SCAN single point with band energies, 3 runs (8 atoms, 640 k-points, spin-polarised): from 13 s (bands at 63 k-points) to 35 s (bands at 320 k-points) on 16 vCPUs (AMD EPYC), summing to 65 s.", "BoltzTraP2, band interpolation and Boltzmann transport, 2 runs (8 atoms, 8 bands): 7 s (63 irreducible k-points) and 9 s (160 irreducible k-points) on 4 vCPUs (AMD EPYC).", "Together these used 18 vCPU-minutes."]}}